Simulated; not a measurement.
{"formula": "MgIrB4", "space_group": "Pbam", "property": "plasma frequency and Fermi velocity", "method": {"name": "r²SCAN", "program": "The DFT code and BoltzTraP2 26.3.1", "known_error": "In our tests on 28 metals, its plasma frequencies missed the measured ones by 13% in the median and were mostly too high, most of all in the magnets Fe and FeSn, at 1.7 and 2.6 times the measured."}, "notes": ["BoltzTraP2 interpolated the bands from 176 irreducible k-points. The sums over the Fermi surface are at 300 K, without spin–orbit coupling. The plasma frequency is Drude's, unscreened. All electrons are taken to have one mean free path λ, which isn't calculated. Correlations that make electrons heavier are left out."], "values": {"plasma_frequency_eV": 2.58, "rms_fermi_velocity_1e5_m_per_s": 4.62, "resistivity_times_mean_free_path_1e-16_ohm_m2": 36.4, "lowest_plasma_frequency_eV": 2.32, "highest_plasma_frequency_eV": 2.97, "resistivity_times_mean_free_path_along_best_axis_1e-16_ohm_m2": 26.1, "resistivity_times_mean_free_path_along_worst_axis_1e-16_ohm_m2": 49.8}, "structure": {"cell": {"a": 5.869, "b": 11.279, "c": 3.438}, "sites": [["Mg", "4g", 0.1285, 0.1505, 0], ["Ir", "4g", 0.1506, 0.4031, 0], ["B", "4h", 0.0202, 0.6943, 0.5], ["B", "4h", 0.1143, 0.5497, 0.5], ["B", "4h", 0.1335, 0.9729, 0.5], ["B", "4h", 0.1994, 0.8134, 0.5]], "relaxed_in": "r²SCAN", "starting_structure": "a calculated one from the Alexandria database"}, "ground_state": {"method": "r²SCAN", "program": "dft", "energy_above_hull_meV_per_atom": 58, "magnetic_order": "none"}, "notes_on_the_results": {"notes": ["The plasma frequency is 2.97 eV along a, 2.40 along b and 2.32 along c, with a root mean square of 2.58. On their own k-mesh, these sums have 0.11 states per eV and atom at the Fermi level.", "The resistivity times λ is 26.1 × 10⁻¹⁶ Ω m² along a, 41.5 along c and 49.8 along b, with a harmonic mean of 36.4."]}, "run_times": {"this_property": ["r²SCAN single point with band energies, 3 runs (24 atoms, 216 k-points): from 9 s (bands at 70 k-points) to 17 s (bands at 320 k-points) on 16 vCPUs (AMD EPYC), summing to 38 s.", "BoltzTraP2, band interpolation and Boltzmann transport, 2 runs (24 atoms, 4 bands): 3 s (70 irreducible k-points) and 3 s (176 irreducible k-points) on 4 vCPUs (Intel Xeon).", "Together these used 11 vCPU-minutes."]}}